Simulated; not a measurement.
{"film": "amorphous La₂Hf₂O₇", "guest": "Nb", "method": "Plane-wave PAW DFT in our DFT code, at Γ, in fixed periodic cells with one added atom of the guest. Many starts were proposed by a learned potential, and r²SCAN found every structure here, with a cutoff of 330 eV, coarse grids and a held total spin. Energies are single points at those structures, with a free spin and the program's search for lower electronic states, in r²SCAN, r²SCAN+rVV10 and PBEsol at 570 eV, and in HSE06 and DD-PBE0 at 510 eV. (The cutoffs are smooth, and the program's warnings quote their upper ends, 10% higher.) Another method may prefer another site, spin or path than r²SCAN's. DD-PBE0 is PBE0 with 1/ε∞ of exact exchange, here 0.24. A full shell with a wide gap was tested for a magnetic state only in r²SCAN. There is no spin–orbit coupling, and no thermal or zero-point term. A cell's highest filled and lowest empty Kohn–Sham levels are given where they lie at the guest, shifted for its images, which can put them outside the gap.", "cells": "The film is modelled by 6 periodic cells, with no surface, which were chosen from 8 for a low energy and a wide gap. First the learned potential PET-MAD-S 1.6 quenched them from the melt at a median rate of about 80 K/ps, with springs to keep hot anions from pairing. r²SCAN, in an earlier build of our DFT code, then aged each by keeping whichever of over 100 local disturbances lowered it, and r²SCAN+rVV10 relaxed it to zero stress. This record uses 2 of them.", "check_against_measurements": "We found no measured energy of solution or charge level to check these against. Ten ions' bonds in silica, two silicate glasses and As₂Se₃ were a mean of 3.7% from those in X-ray absorption, and mostly too long, which missed our mark of 3%. The measured ions have compensating charges nearby, which these lack, and six are in a glass of another composition.", "known_errors": "Cells scatter by a median 0.14 eV, and in 10 trials another seed's first search moved the stablest energy by a mean of 0.15 eV (each about 6% of a typical one), and at worst by 0.65 eV. In cells four times as large, 9 energies at charge +1 moved by a mean of 0.02 eV (about 1%), 16 at +2 by 0.10 eV (2%), and 10 at higher charges by 0.25 eV (5%), and at worst by 0.53 eV. About a tenth of charged sites have a potential that is centred away from the guest, and can be further off. VASP's r²SCAN, at the same structures, differed from 21 energies of solution by a mean of 0.04 eV (1.5%). A search twice as hard found a site over 0.1 eV lower for 16 of 81 charges, and ended that much higher for 3. Real films have rarer and deeper sites, and other defects, than a few small cells do, and their density may differ.", "film_alone": {"atoms_in_a_cell": {"Hf": 20, "La": 20, "O": 70}, "density_g_per_cm3": 7.73, "r²SCAN_permittivity_at_Γ_as_a_median_of_three_cells": {"static": 21.91, "optical": 4.13}, "gap_at_Γ_eV": {"r²SCAN": 4.1, "r²SCAN+rVV10": 4.03, "PBEsol": 3.6, "HSE06": 5.19, "DD-PBE0": 5.84}}, "definitions": "An energy of solution is that of moving one atom from its own crystal (bcc Nb, relaxed in each semilocal method on a dense mesh), or from the vacuum, to the lowest site found in a cell. Any electrons go to or from the middle of that method's gap. A real contact sets another Fermi level, and each eV higher adds the charge × 1 eV, so a negative energy needn't mean that the metal dissolves. A charge is the whole cell's, and needn't be the guest's oxidation state. Its images are corrected by Kumagai and Oba's scheme. Charges from 0 to +5 were tried. A learned potential relaxed over 100 starts in a cell, in its voids and its bonds, and at each charge r²SCAN relaxed the lowest few and some others. In cell 1 r²SCAN also started from low sites found there for Re and In. In cell 2 r²SCAN also started from low sites found there for Au, Y and W. The guest replaces no atom, so a slow reaction with the film could end lower. A charge has values only if r²SCAN leaves no loose electron, hole or spin in the film in at least half of the cells, though the film's own bonds may take up or give a pair of electrons. A level under 0 or over the gap lies in a band. Two of the film's atoms count as bonded up to 0.33 Å over their covalent radii's sum, unless both are Si, Ge, B or P and they share two or more N, O or C neighbours. A bond is listed as broken or made only if their distance also changes by over 0.5 Å, and a metal's contacts with metals, Si or Ge aren't listed.", "stablest_charge_at_mid-gap": {"r²SCAN": "+5", "r²SCAN+rVV10": "+5", "PBEsol": "+5", "HSE06": "+5", "DD-PBE0": "+5"}, "its_mean_energy_of_solution_eV": {"from_its_crystal": {"r²SCAN": -1.96, "r²SCAN+rVV10": -2.29, "PBEsol": -1.81}, "from_the_free_atom": {"r²SCAN": -8.38, "r²SCAN+rVV10": -9.05, "PBEsol": -9.51, "HSE06": -8.87, "DD-PBE0": -8.92}}, "references'_moments_μB": {"the_free_atom": 5.0}, "mean_charge_levels_over_the_valence_edge_eV": {"r²SCAN": {"+5/+4": 2.62, "+4/+3": 2.76, "+3/+2": 2.96, "+2/+1": 3.22}, "r²SCAN+rVV10": {"+5/+4": 2.62, "+4/+3": 2.75, "+3/+2": 2.94, "+2/+1": 3.21}, "PBEsol": {"+5/+4": 2.42, "+4/+3": 2.52, "+3/+1": 2.76}, "HSE06": {"+5/+4": 3.23, "+4/+3": 3.48, "+3/+2": 3.77, "+2/+1": 3.94}, "DD-PBE0": {"+5/+4": 3.56, "+4/+3": 3.81, "+3/+2": 4.11, "+2/+1": 4.28}}, "methods_agree_on": {"the_stablest_charge": true, "the_sign_from_its_crystal": true, "the_sign_from_the_free_atom": true}, "by_charge": {"+1": {"mean_from_its_crystal_eV": {"r²SCAN": 1.4, "r²SCAN+rVV10": 1.17, "PBEsol": 1.45}, "mean_from_the_free_atom_eV": {"r²SCAN": -5.02, "r²SCAN+rVV10": -5.59, "PBEsol": -6.25, "HSE06": -4.83, "DD-PBE0": -4.85}, "r²SCAN_lowest_sites": {"cell 1": {"from_its_crystal_eV": 1.72, "charge_correction_in_that_eV": 0.08, "film's_bonds_changed": {"broken": {"La–O": 2}, "made": {"La–O": 2}}, "neighbours_Å": "O 2.09, O 2.11, O 2.14, O 2.24, O 2.34, La 3.12", "guest's_Bader_charge_e": 1.36, "cell's_moment_μB": 2.0, "guest's_Hirshfeld_moment_μB": 1.44, "highest_filled_level": {"over_the_film's_valence_edge_eV": 2.9, "share_on_the_guest": 0.57}, "atoms_within_3.6_Å_of_the_guest_xyz": "O 0.89 0.13 1.89; O 0.27 1.66 -1.28; O -1.83 0.72 0.84; O -1.58 -0.50 -1.51; O 2.30 -0.06 -0.46; Hf 2.47 -1.07 1.31; La 0.70 2.57 1.38; La 0.24 -2.92 -1.08; Hf -3.04 -0.79 -0.16; Hf 2.28 1.52 -1.70; O -2.09 -2.47 0.61; La -1.04 1.01 -3.27"}, "cell 2": {"from_its_crystal_eV": 1.07, "charge_correction_in_that_eV": 0.03, "film's_bonds_changed": {"broken": {"Hf–O": 2, "La–O": 19}, "made": {"Hf–O": 1, "La–O": 17}}, "neighbours_Å": "O 1.91, O 2.01, O 2.08, O 2.71, La 3.45", "guest's_Bader_charge_e": 1.15, "cell's_moment_μB": 0, "highest_filled_level": {"over_the_film's_valence_edge_eV": 2.71, "share_on_the_guest": 0.49}, "atoms_within_3.6_Å_of_the_guest_xyz": "O -1.75 -0.74 0.18; O 0.75 0.41 1.82; O 1.07 1.21 -1.31; O 2.56 -0.88 -0.13; O -1.22 0.12 -2.67; Hf -0.86 2.06 -1.96; Hf 2.36 -0.23 -2.05; Hf 1.01 -1.43 2.73; O -2.54 2.22 -0.65; La -1.08 3.06 1.17; O -0.99 -1.91 2.72; La -0.88 -2.37 -2.38; Hf 1.90 -2.97 -0.39; Hf -2.74 -0.85 2.10; O 1.56 -2.27 -2.31"}}}, "+2": {"mean_from_its_crystal_eV": {"r²SCAN": 0.23, "r²SCAN+rVV10": -0.03, "PBEsol": 0.6}, "mean_from_the_free_atom_eV": {"r²SCAN": -6.19, "r²SCAN+rVV10": -6.79, "PBEsol": -7.1, "HSE06": -6.17, "DD-PBE0": -6.21}, "r²SCAN_lowest_sites": {"cell 1": {"from_its_crystal_eV": 0.43, "charge_correction_in_that_eV": 0.3, "film's_bonds_changed": {"broken": {"Hf–O": 1, "La–O": 8}, "made": {"Hf–O": 1, "La–O": 6}}, "neighbours_Å": "O 2.10, O 2.15, O 2.21, O 2.23, O 2.48, O 2.67, La 3.40", "guest's_Bader_charge_e": 1.53, "cell's_moment_μB": 3.0, "guest's_Hirshfeld_moment_μB": 2.0, "highest_filled_level": {"over_the_film's_valence_edge_eV": 2.58, "share_on_the_guest": 0.62}, "atoms_within_3.6_Å_of_the_guest_xyz": "O 0.49 1.78 -1.01; O -1.64 1.08 0.88; O -1.61 -0.06 -1.52; O 1.04 0.37 1.94; O 2.43 -0.11 -0.47; O -1.77 -1.88 0.68; Hf -2.95 -0.39 -0.11; La 0.76 2.75 1.34; Hf 2.79 -0.54 1.51; Hf 2.47 1.68 -1.59; La 0.66 -3.13 -1.16; La -0.83 1.35 -3.16"}, "cell 2": {"from_its_crystal_eV": 0.03, "charge_correction_in_that_eV": 0.2, "film's_bonds_changed": {"broken": {"Hf–O": 2, "La–O": 17}, "made": {"Hf–O": 1, "La–O": 18}}, "neighbours_Å": "O 1.91, O 1.93, O 2.08, O 2.50, La 3.48", "guest's_Bader_charge_e": 1.47, "cell's_moment_μB": 1.0, "guest's_Hirshfeld_moment_μB": 0.62, "highest_filled_level": {"over_the_film's_valence_edge_eV": 2.02, "share_on_the_guest": 0.49}, "lowest_empty_level": {"over_the_film's_valence_edge_eV": 3.42, "share_on_the_guest": 0.41}, "atoms_within_3.6_Å_of_the_guest_xyz": "O -1.77 -0.69 0.14; O 0.61 0.41 1.79; O 0.94 1.18 -1.42; O 2.37 -0.78 -0.20; O -1.30 0.12 -2.75; Hf -0.96 2.08 -2.08; Hf 2.33 -0.16 -2.17; Hf 0.92 -1.43 2.73; O 1.37 -2.11 -2.32; Hf 1.77 -2.92 -0.44; O -1.07 -1.91 2.67; O -2.58 2.20 -0.74; La -1.17 3.10 1.07; Hf -2.82 -0.83 2.04"}}}, "+3": {"mean_from_its_crystal_eV": {"r²SCAN": -0.68, "r²SCAN+rVV10": -0.96, "PBEsol": -0.46}, "mean_from_the_free_atom_eV": {"r²SCAN": -7.1, "r²SCAN+rVV10": -7.72, "PBEsol": -8.17, "HSE06": -7.35, "DD-PBE0": -7.39}, "r²SCAN_lowest_sites": {"cell 1": {"from_its_crystal_eV": -0.79, "charge_correction_in_that_eV": 0.61, "film's_bonds_changed": {"broken": {"Hf–O": 1, "La–O": 8}, "made": {"Hf–O": 1, "La–O": 8}}, "neighbours_Å": "O 1.99, O 2.05, O 2.13, O 2.17, O 2.26, O 2.52", "guest's_Bader_charge_e": 2.03, "cell's_moment_μB": 2.0, "guest's_Hirshfeld_moment_μB": 1.35, "highest_filled_level": {"over_the_film's_valence_edge_eV": 2.42, "share_on_the_guest": 0.62}, "lowest_empty_level": {"over_the_film's_valence_edge_eV": 3.65, "share_on_the_guest": 0.4}, "atoms_within_3.6_Å_of_the_guest_xyz": "O 1.34 -1.46 0.18; O 0.77 1.61 -1.01; O -1.55 1.25 0.76; O -1.46 0.01 -1.61; O 1.28 0.59 1.76; O -1.69 -1.79 0.53; Hf -2.87 -0.27 -0.21; Hf 2.92 -0.50 1.24; La 0.92 2.88 1.22; La 0.44 -2.98 -1.32; O 3.29 0.11 -0.69"}, "cell 2": {"from_its_crystal_eV": -0.58, "charge_correction_in_that_eV": 0.49, "film's_bonds_changed": {"broken": {"Hf–O": 1, "La–O": 20}, "made": {"Hf–O": 3, "La–O": 17}}, "neighbours_Å": "O 1.86, O 1.97, O 2.14, O 2.22, O 2.23", "guest's_Bader_charge_e": 1.96, "cell's_moment_μB": 0, "highest_filled_level": {"over_the_film's_valence_edge_eV": 2.02, "share_on_the_guest": 0.5}, "lowest_empty_level": {"over_the_film's_valence_edge_eV": 3.51, "share_on_the_guest": 0.34}, "atoms_within_3.6_Å_of_the_guest_xyz": "O 0.64 1.62 0.66; O -1.70 -0.94 -0.32; O -0.78 -0.12 1.99; O 1.91 -0.98 -0.54; O 0.63 0.89 -1.95; Hf 0.53 -1.65 2.51; Hf 2.07 -0.40 -2.56; Hf -1.18 1.79 -2.55; La -1.46 3.02 0.59; Hf -2.83 -1.00 1.61; O -2.73 1.94 -1.17; O 1.17 -3.14 1.22"}}}, "+4": {"mean_from_its_crystal_eV": {"r²SCAN": -1.39, "r²SCAN+rVV10": -1.69, "PBEsol": -1.19}, "mean_from_the_free_atom_eV": {"r²SCAN": -7.81, "r²SCAN+rVV10": -8.45, "PBEsol": -8.89, "HSE06": -8.24, "DD-PBE0": -8.28}, "r²SCAN_lowest_sites": {"cell 1": {"from_its_crystal_eV": -1.59, "charge_correction_in_that_eV": 1.09, "film's_bonds_changed": {"broken": {"Hf–O": 2, "La–O": 8}, "made": {"Hf–O": 1, "La–O": 7}}, "neighbours_Å": "O 1.96, O 1.99, O 2.00, O 2.09, O 2.20, O 2.23", "guest's_Bader_charge_e": 2.44, "cell's_moment_μB": 1.0, "guest's_Hirshfeld_moment_μB": 0.66, "highest_filled_level": {"over_the_film's_valence_edge_eV": 2.04, "share_on_the_guest": 0.54}, "lowest_empty_level": {"over_the_film's_valence_edge_eV": 3.25, "share_on_the_guest": 0.53}, "atoms_within_3.6_Å_of_the_guest_xyz": "O 0.72 1.47 -1.08; O 1.36 -1.45 -0.03; O -1.37 -1.28 0.71; O 1.20 0.52 1.63; O -1.44 -0.07 -1.66; O -1.60 1.42 0.62; Hf -2.88 -0.27 -0.31; Hf 2.91 -0.57 1.16; La 0.88 2.89 1.22; La 0.38 -3.02 -1.43; O 3.33 0.08 -0.75"}, "cell 2": {"from_its_crystal_eV": -1.2, "charge_correction_in_that_eV": 0.83, "film's_bonds_changed": {"broken": {"Hf–O": 3, "La–O": 14}, "made": {"Hf–O": 4, "La–O": 12}}, "neighbours_Å": "O 1.89, O 2.00, O 2.00, O 2.03, O 2.21", "guest's_Bader_charge_e": 2.39, "cell's_moment_μB": 1.0, "guest's_Hirshfeld_moment_μB": 0.64, "highest_filled_level": {"over_the_film's_valence_edge_eV": 1.78, "share_on_the_guest": 0.53}, "lowest_empty_level": {"over_the_film's_valence_edge_eV": 3.18, "share_on_the_guest": 0.52}, "atoms_within_3.6_Å_of_the_guest_xyz": "O -1.62 0.24 -0.94; O -1.18 -0.63 1.49; O 0.77 1.44 1.16; O 0.80 -1.83 0.33; O 1.92 0.19 -1.07; Hf 1.46 -2.11 -1.56; Hf -3.04 0.11 0.95; Hf 1.42 0.63 2.90; O -0.60 -2.74 -1.77; O 0.55 2.37 -2.37; O 2.83 -0.42 1.85; O 0.98 -1.03 -3.22; La -1.53 -3.15 0.56"}}}, "+5": {"mean_from_its_crystal_eV": {"r²SCAN": -1.96, "r²SCAN+rVV10": -2.29, "PBEsol": -1.81}, "mean_from_the_free_atom_eV": {"r²SCAN": -8.38, "r²SCAN+rVV10": -9.05, "PBEsol": -9.51, "HSE06": -8.87, "DD-PBE0": -8.92}, "r²SCAN_lowest_sites": {"cell 1": {"from_its_crystal_eV": -1.95, "charge_correction_in_that_eV": 1.74, "film's_bonds_changed": {"broken": {"Hf–O": 2, "La–O": 8}, "made": {"Hf–O": 1, "La–O": 8}}, "neighbours_Å": "O 1.86, O 1.96, O 1.97, O 2.02, O 2.04, O 2.19", "guest's_Bader_charge_e": 2.82, "cell's_moment_μB": 0, "lowest_empty_level": {"over_the_film's_valence_edge_eV": 2.81, "share_on_the_guest": 0.48}, "atoms_within_3.6_Å_of_the_guest_xyz": "O 1.27 -1.34 -0.20; O 0.73 1.49 -1.05; O -1.34 -1.23 0.77; O 1.13 0.50 1.60; O -1.33 -0.11 -1.54; O -1.49 1.44 0.70; Hf -2.91 -0.33 -0.26; Hf 2.93 -0.55 1.20; La 0.89 2.91 1.25; O 3.35 0.08 -0.70; La 0.37 -3.15 -1.48"}, "cell 2": {"from_its_crystal_eV": -1.97, "charge_correction_in_that_eV": 1.27, "film's_bonds_changed": {"broken": {"Hf–O": 8, "La–O": 13}, "made": {"Hf–O": 10, "La–O": 8}}, "neighbours_Å": "O 1.95, O 1.95, O 2.00, O 2.02, O 2.08, O 2.09", "guest's_Bader_charge_e": 2.81, "cell's_moment_μB": 0, "lowest_empty_level": {"over_the_film's_valence_edge_eV": 3.19, "share_on_the_guest": 0.42}, "atoms_within_3.6_Å_of_the_guest_xyz": "O 1.01 -0.28 -1.64; O -1.41 0.81 -1.08; O -0.34 1.65 1.09; O 1.81 0.52 0.73; O -0.72 -1.86 -0.61; O -0.30 -1.12 1.74; Hf 1.36 2.21 2.00; Hf -1.87 -2.49 1.12; La 3.06 0.83 -1.27; O -3.25 -1.04 0.58; La -1.97 2.91 -0.10; O 1.09 2.67 -2.13"}}}}, "charges_with_no_value": {"0": "In r²SCAN much of the spin lies in the film, away from the guest, in most or all of the cells."}, "run_times": ["the guest's starting places, by geometry alone, 2 runs: 8 s each on 4 vCPUs (AMD EPYC 9755).", "relaxations with a learned potential, and not DFT, 24 runs (111 atoms): 3 to 16 s each on one shared H100.", "relaxations at each charge, in r²SCAN at the searches' cutoff, in our DFT code, 2 runs (111 atoms): 329 to 368 s each on one H100.", "relaxations at each charge, in r²SCAN at the searches' cutoff, in our DFT code, 12 runs (111 atoms): 457 to 6,842 s each on 4 vCPUs (AMD EPYC, AMD EPYC 9755).", "relaxations of the film with the guest taken out, in r²SCAN at the searches' cutoff, in our DFT code, 6 runs (110 atoms): 387 to 2,148 s each on 4 vCPUs (AMD EPYC 9755).", "single points in r²SCAN, with the search for lower states, in our DFT code, 6 runs (110 atoms): 144 to 819 s each on 8 vCPUs (AMD EPYC 9755).", "single points in r²SCAN, then r²SCAN+rVV10, then PBEsol, with the search for lower states, in our DFT code, 12 runs (110 to 111 atoms): 285 to 1,733 s each on 8 vCPUs (AMD EPYC 9755, Intel Xeon).", "single points in HSE06, then DD-PBE0, with the search for lower states, in our DFT code, 12 runs (110 to 111 atoms): 18 to 111 s each on one H100.", "the free atom in r²SCAN, in our DFT code (1 atoms): 62 s on 8 vCPUs (AMD EPYC).", "the free atom in r²SCAN+rVV10, in our DFT code (1 atoms): 88 s on 8 vCPUs (AMD EPYC).", "the free atom in PBEsol, in our DFT code (1 atoms): 135 s on 8 vCPUs (AMD EPYC).", "the free atom in HSE06, in our DFT code (1 atoms): 79 s on 8 vCPUs (AMD EPYC).", "the free atom in DD-PBE0, in our DFT code (1 atoms): 139 s on 8 vCPUs (AMD EPYC 9755).", "the guest's own crystal, relaxed in r²SCAN, in our DFT code (1 atoms): 11 s on 8 vCPUs (AMD EPYC).", "the guest's own crystal, relaxed in r²SCAN+rVV10, in our DFT code (1 atoms): 13 s on 8 vCPUs (AMD EPYC).", "the guest's own crystal, relaxed in PBEsol, in our DFT code (1 atoms): 10 s on 8 vCPUs (AMD EPYC)."]}